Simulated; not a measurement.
{"formula": "ScMg2In", "space_group": "Amm2", "property": "orbital make-up of the electronic states", "method": {"name": "r²SCAN, with Löwdin's projections of the states", "program": "our DFT code", "known_error": "In our tests on 61 crystals, our DFT code and VASP agreed within 0.05 eV on a centre and 1 point on a share nine times in ten, but another choice of orbitals often changes a share by 10 to 60% of itself, and typically moves a centre by 0.1 eV, or by 0.3 for an early metal's d and 0.7 for a metal's p."}, "notes": ["Our DFT code projects the states on free atoms' orbitals, made orthogonal by Löwdin's method, and our own script averages over energy, so counts and shares are approximate.", "A shell's centre is the mean energy of the middle 80% of its filled states, over all its element's atoms, and its marks are the means around their 10% and 90% points. Its count includes its share of the bonds, so a formally empty shell has one too.", "Energies are from the Fermi level, and states are counted down to −17 eV. A shell may have gaps between its marks, so its centre is a mean and needn't be a level. Weight in a distant band can pull a mark far out, and the centre too.", "Densities of states are of both spins, and are converged to about 5%, except beside narrow peaks and in dips. Those at the Fermi level are averaged over about 0.1 eV, so beside a steep edge they take in its tail.", "The rest of the states lies in shells that aren't named, such as most elements' outer s, or in no orbital, as between the atoms. Most metals' empty p shells aren't projected on, so their neighbours' counts and shares take in part of that weight.", "The d shell of Sc is wide enough to take in part of the neighbours' states, so its weight in the filled states and at the Fermi level can be too high.", "These states are calculated without spin–orbit coupling, which would split In 5p."], "values": {"filled_shells": {"Sc 3d": {"electrons_per_atom": 2.1, "centre_eV": -1.26, "lower_mark_eV": -3.7, "upper_mark_eV": -0.1}, "In 5s": {"electrons_per_atom": 1.4, "centre_eV": -5.84, "lower_mark_eV": -7.8, "upper_mark_eV": -2.5}, "In 5p": {"electrons_per_atom": 3.1, "centre_eV": -2.54, "lower_mark_eV": -5.4, "upper_mark_eV": -0.8}}, "states_at_the_fermi_level_per_eV_per_atom": 0.5, "mean_states_per_eV_per_atom_in_ranges_from_the_fermi_level": {"−1.5 to 0 eV": 0.53, "−0.3 to 0 eV": 0.56, "0 to 0.3 eV": 0.48, "0 to 1.5 eV": 0.68}, "shares_at_the_fermi_level_percent": {"Sc 3d": 58, "In 5p": 12, "In 5s": 2, "the rest": 28}, "states_at_the_fermi_level_per_eV_per_atom_of_its_element": {"Sc 3d": 1.16, "In 5s": 0.031, "In 5p": 0.24}}, "structure": {"cell": {"a": 4.968, "b": 6.708, "c": 10.613}, "sites": [["Sc", "2a", 0, 0, 0], ["Sc", "2b", 0.5, 0, 0.2985], ["Mg", "2a", 0, 0, 0.4829], ["Mg", "2b", 0.5, 0, 0.8122], ["Mg", "4d", 0, 0.2383, 0.7417], ["In", "4e", 0.5, 0.2413, 0.5556]], "relaxed_in": "r²SCAN", "starting_structure": "a calculated one from the Open Quantum Materials Database"}, "ground_state": {"method": "r²SCAN", "program": "our DFT code", "energy_above_hull_meV_per_atom": 55, "magnetic_order": "none"}, "notes_on_the_results": {"notes": ["Within 1.5 eV of the Fermi level the density of states, per eV and atom and averaged over about 0.1 eV, is highest (1.00) at the upper end of that range. Within 1.5 eV of the Fermi level it is lowest (0.31) at −0.35 eV.", "The remaining notes are on the crystal's structure and ground state.", "The crystal lies 55 meV per atom above another structure of this formula, one from Alexandria in space group P4/mmm."]}, "run_times": {"this_property": ["Our DFT code, r²SCAN single point with density of states (8 atoms, 252 k-points, 1,872-point k-mesh for the density of states): 38 s on 16 vCPUs (Intel Xeon)."]}}